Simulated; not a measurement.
{"material": "amorphous Si₃₇Ta₃₄Hf₂₉ oxide", "nominal_atomic_percent": {"Hf": 9.15, "O": 68.45, "Si": 11.67, "Ta": 10.73}, "how_its_cells_were_made": "The learned potential PET-MAD-S 1.6 cooled 6 melts of about 100 atoms (starting temperature 4200 to 4500 K) at 93 to 99 K/ps, with its pressure corrected to DFT's, to 45% of their starting temperature, and then to 300 K in a few ps. VASP, in r²SCAN+rVV10 without spin, then relaxed each glass's atoms and volume at 0 K. Springs kept the hot anions from pairing. So fast a quench leaves more disorder than a real glass has, and the composition may really crystallise or unmix.", "cell": "Number 6 of 6. One cell's values scatter about the glass's.", "atoms_in_the_cell": {"Hf": 10, "O": 69, "Si": 12, "Ta": 10}, "structure": {"method": "A learned potential's quench, last relaxed in r²SCAN+rVV10 by our DFT code.", "cubic_cell_side_angstrom": 11.479, "positions_angstrom": {"Hf": [[4.06, 9.03, 11.34], [1.44, 0.44, 3.28], [11.26, 8.25, 7.26], [4.3, 1.47, 4.56], [2.29, 3.87, 0.42], [5.63, 3.85, 2.5], [1.97, 0.87, 11.25], [6.87, 4.38, 5.58], [8.25, 9.72, 5.9], [9.9, 10.33, 10.44]], "O": [[2.4, 0.35, 5.26], [5.19, 8.24, 4.24], [10.94, 0.56, 7.42], [11.21, 9.32, 0.09], [6.98, 3.97, 10.08], [11.26, 3.19, 5.99], [11.08, 0.97, 3.7], [8.84, 4.38, 5.89], [5.21, 11.14, 4.44], [8.65, 1.32, 2.76], [6.38, 5.29, 0.87], [4.59, 9.99, 1.56], [3.87, 7.12, 6.74], [0.01, 7.2, 2.22], [5.52, 1.81, 2.79], [2.36, 2.47, 10.15], [0.33, 6.56, 8.16], [2.0, 8.29, 0.96], [10.46, 4.28, 9.47], [9.09, 1.92, 5.14], [2.18, 5.02, 10.05], [6.65, 0.46, 0.74], [1.24, 10.98, 1.46], [3.39, 0.69, 2.81], [7.07, 7.23, 10.86], [2.25, 2.56, 4.3], [9.21, 2.42, 7.63], [2.08, 3.39, 7.34], [6.0, 6.19, 5.6], [0.27, 6.81, 11.05], [5.8, 9.51, 10.53], [4.19, 1.8, 6.64], [8.09, 8.01, 4.57], [11.3, 9.55, 8.86], [9.42, 8.6, 7.04], [3.98, 0.75, 0.03], [2.51, 0.44, 8.41], [6.29, 9.56, 6.17], [3.58, 9.53, 5.73], [2.31, 10.17, 10.86], [6.39, 8.02, 8.48], [7.2, 3.07, 1.14], [8.44, 9.19, 9.86], [4.06, 3.74, 1.35], [1.61, 2.13, 1.24], [4.78, 2.87, 9.14], [3.06, 4.96, 5.42], [9.21, 0.45, 9.44], [5.46, 3.31, 4.62], [6.86, 7.58, 2.0], [4.65, 7.27, 0.52], [11.4, 7.75, 5.31], [0.32, 0.27, 10.09], [1.39, 9.97, 4.02], [1.96, 5.65, 1.4], [9.56, 2.37, 11.41], [6.45, 4.0, 7.46], [9.09, 10.79, 4.44], [7.3, 5.15, 3.6], [8.96, 4.83, 0.11], [2.52, 7.32, 4.08], [5.03, 5.47, 9.09], [0.14, 4.19, 0.1], [9.27, 11.16, 0.63], [4.84, 5.75, 3.31], [8.39, 11.35, 7.04], [3.61, 8.06, 9.49], [0.66, 5.12, 4.39], [1.21, 9.83, 6.76]], "Si": [[1.06, 6.9, 1.0], [2.16, 10.23, 5.43], [7.44, 4.3, 0.1], [5.09, 9.67, 5.12], [10.15, 3.82, 11.03], [1.2, 9.67, 0.51], [9.32, 0.83, 7.9], [9.64, 3.04, 6.18], [5.85, 4.06, 8.92], [6.19, 6.92, 0.69], [6.97, 8.58, 9.93], [9.52, 0.8, 4.05]], "Ta": [[8.35, 1.24, 0.96], [4.9, 0.35, 1.56], [0.47, 5.5, 9.72], [0.77, 11.15, 8.35], [4.05, 6.44, 4.87], [1.53, 3.73, 5.48], [6.81, 7.01, 3.81], [4.72, 7.17, 8.38], [0.73, 6.9, 3.94], [3.27, 2.22, 8.2]]}}, "density": {"method": "The volume that VASP's r²SCAN+rVV10 gave after the learned potential's quench.", "known_error": "It was 4% from the measured density (root mean square) in 45 oxide glasses and dense films.", "g_per_cm3": 5.53}, "thermal_conductivity": {"method": "Calculated by the harmonic theory of Allen and Feldman, in r²SCAN+rVV10 without spin, by our plane-wave PAW DFT code. That relaxed the cell's atoms again at its volume, to 0.003 eV/Å, and found its force constants by perturbation theory, at 500 eV and Γ. They were interpolated to 4×4×4 wavevectors, with the long-ranged forces of the Born charges. A mode's diffusivity sums its couplings to the others by the heat flux, and we gave that sum's delta function a Gaussian's standard deviation of 1.2 meV, which is four spacings of the lower half of the modes. The modes have Bose–Einstein statistics, and the structure is frozen at every temperature. Anharmonicity, the long free paths of sound waves, any electrons' heat and a film's interfaces are left out.", "known_error": "It usually reads low, and it failed its check on films. For about 55 bulk oxide glasses at room temperature, it gave a median 0.8 of the measured value, and 0.65 to 1.1 for eight in ten. About a quarter of those were measured as diffusivities, which we multiplied by our own heat capacities. For 19 oxide and nitride films the median was 0.8 too, but that range was 0.5 to 1.6, and it predicted the changes between one laboratory's films no better than assuming none. In–Zn and In–Ga–Zn oxides read 0.45 to 0.75, and no oxide of Hf or Zr could be checked. Other temperatures are nearly unchecked, and the cold values can be much lower still, as Si₃N₄'s was at 100 K.", "at_300_k_w_per_m_k": 0.498, "along_x_y_and_z_at_300_k_w_per_m_k": [0.474, 0.515, 0.506], "by_temperature_w_per_m_k": {"100 K": 0.284, "150 K": 0.364, "200 K": 0.421, "250 K": 0.464, "300 K": 0.498, "400 K": 0.547, "500 K": 0.578, "600 K": 0.598}}, "dielectric_response": {"method": "Perturbation theory in r²SCAN+rVV10 by our DFT code, on a shifted 2×2×2 mesh, with the ions' part from the harmonic modes at Γ. One soft mode can dominate that part in a cell.", "known_error": "These weren't themselves checked against measurements. In 356 oxide cells both constants were a median 2% above those of a method in VASP, whose static constant erred by about 25% against measured oxides. That one was 1.6 to 1.8 times too high for five of nine films with much La or Zr, and only 0.4 to 0.6 of the four highest measured constants, those of Nb₂O₅, SrTa₂O₆, LaLuO₃ and a bismuth borate.", "electronic_dielectric_constant": 3.12, "static_dielectric_constant": 8.92, "mean_born_charges_e": {"Hf": 4.73, "O": -2.04, "Si": 3.55, "Ta": 5.05}}, "run_times": ["r²SCAN+rVV10 relaxation, perturbation theory with a field and Allen–Feldman sums in our DFT code (101 atoms): 648 s on 16 vCPUs (AMD EPYC)."]}